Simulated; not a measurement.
{"formula": "NaFeNbS3", "space_group": "P2_1/m", "property": "Mössbauer parameters", "of": {"nucleus": "57Fe"}, "method": {"name": "r²SCAN", "program": "dft", "known_error": ""}, "notes": ["The parameters are for atoms at rest. Velocities are for the γ ray of 14.41 keV. The splitting has the sign of eQVzz, for the excited level's tabulated quadrupole moment Q of +160 mb (Stone, IAEA, INDC(NDS)-0833, 2021).", "The isomer shift is against α-iron, at room temperature, from the density at the nucleus by a straight line that is fitted to the measured shifts of 37 sites. It puts iron(III) oxides about 0.1 mm/s too high, and high-spin iron(II) salts as much too low. A negative field opposes the moment. The field isn't given as a value for a crystal with a gap, or with O, S, F, Cl or Br, since in high-spin iron(III) salts the functional gives only about 55% of the measured one, and in high-spin iron(II) salts the orbital and dipolar parts, which are left out, can cancel most of it.", "The gradients are those of the magnetic state, whose order, uneven filling of the orbitals or slight distortion can give a site a gradient or an asymmetry that the structure's symmetry forbids.", "The remaining notes are on the crystal's structure and ground state.", "r²SCAN's large moments can open a gap in a chalcogenide or pnictide of Fe, Co or Ni that is really a metal, as FeSe is, though a real gap may also be over twice as wide.", "r²SCAN can choose the wrong magnetic order, or give one to a crystal that really has none.", "r²SCAN puts the magnetic metals Cr, Fe and Co too low in energy beside many of their compounds, so this crystal's energy above the hull may be too high."], "caution": "The crystal's structure or ground state is in some doubt; see the notes after the results.", "structure": {"cell": {"a": 7.493, "b": 3.498, "c": 9.1, "beta": 110.64}, "sites": [["Na", "2e", 0.2409, 0.25, 0.2215], ["Fe", "2e", 0.4164, 0.25, 0.8962], ["Nb", "2e", 0.7986, 0.25, 0.3228], ["S", "2e", 0.4217, 0.25, 0.6496], ["S", "2e", 0.7532, 0.25, 0.0387], ["S", "2e", 0.9396, 0.25, 0.6295]], "relaxed_in": "r²SCAN", "starting_structure": "a calculated one from the Open Quantum Materials Database"}, "values": {"sites": {"Fe": {"isomer_shift_mm_per_s": 0.45, "quadrupole_splitting_mm_per_s": -0.38, "Vzz_1e21_V_per_m2": -2.29, "asymmetry": 0.1, "Vzz_axis": "towards a neighbouring S", "contact_hyperfine_field_T": null, "spin_moment_in_atomic_sphere_μB": 2.7}}}, "ground_state": {"method": "r²SCAN", "program": "dft", "energy_above_hull_meV_per_atom": 29, "magnetic_order": "antiferromagnetic", "kind_of_order_is_decided_in_this_method": false}, "notes_on_the_results": {"notes": ["At Fe the calculation gives a contact hyperfine field of −12.7 T.", "By Löwdin's projections, Fe's d orbitals hold 6.72 electrons, and dxy + dx²−y² − (dxz + dyz)/2 − dz² is −0.04, with z along the axis of Vzz. These counts move charge from anions to cations, so they compare only between sites with like neighbours, and to about 0.03 electron. A positive imbalance makes Vzz more positive, but uneven p orbitals, which aren't counted, often outweigh it.", "The remaining notes are on the crystal's structure and ground state.", "The magnetic order is undecided, since the lowest states are too close to rank with confidence.", "The gap depends on the order: in r²SCAN and on the same k-points, another state, with a net moment of 2.0 μB per formula unit, has no gap."]}, "run_times": {"this_property": ["r²SCAN single point with electric field gradients (24 atoms, 210 k-points, spin-polarised): 28 s on 16 vCPUs (AMD EPYC).", "r²SCAN single point (24 atoms, 210 k-points, spin-polarised): 37 s on 16 vCPUs (AMD EPYC).", "Together these used 17 vCPU-minutes."]}}